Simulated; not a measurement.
{"formula": "ZnCoCr4O8", "space_group": "F-43m", "property": "phonon spectrum", "method": {"name": "harmonic phonons by finite displacements in r²SCAN+U", "program": "The DFT code for the forces and phonopy 4.13 for the interpolation, with our own scripts for the force constants and sums", "known_error": "In our tests of r²SCAN on magnetic insulators, mostly with a U, the highest optical frequency at Γ, without any longitudinal shift, was typically 1% from the measured one and at worst 35% (17 crystals), and the entropy, which lacks the spins' part, up to 22% too low (4)."}, "notes": ["The force constants are from frozen waves at 6 distinct wavevectors, on a superlattice that is at least 11 Å across.", "Its magnetic state has less symmetry than its space group, as has any distortion that comes with it, which can split modes, and where it makes two kinds of one named point, the softer is listed.", "The LO–TO splitting is from Born charges and ε∞ found by perturbation theory with PBEsol+U, on the crystal as relaxed in PBEsol+U, with a U of 3.32 eV on Co and 2.8 eV on Cr, so the longitudinal modes and the highest frequency are less sure than the rest.", "The optical frequencies at Γ are without the shift of the longitudinal modes.", "The sums over the modes are given whether or not the crystal survives to each temperature, and leave out anharmonicity, thermal expansion and the spins' part.", "An instability between the calculated wavevectors could be missed, as could a weak one to a uniform strain.", "The Debye temperature is that of a Debye spectrum with the same mean frequency, and can lie far from the usual one, which rests on the sound waves.", "The dispersion's lines are in the reciprocal axes of the conventional cell, and run from Γ up to the wave that doubles the primitive cell. A point with * is interpolated, which is least sure for the lowest branches, and can make a real mode imaginary. At ζ = 0 the longitudinal modes have their shift for that direction. The moments make some equivalent directions unlike. Each line is only one of those, and its indices don't say which.", "The remaining notes are on the crystal's structure and ground state.", "In our tests on oxides, the gap in r²SCAN with a U missed measured ones by 0.5 eV on average, and was about as often too wide as too narrow.", "r²SCAN+U can choose the wrong magnetic order, or give one to a crystal that really has none."], "caution": "The crystal's structure or ground state is in some doubt; see the notes after the results.", "structure": {"cell": {"a": 8.339}, "sites": [["Zn", "4a", 0, 0, 0], ["Co", "4c", 0.25, 0.25, 0.25], ["Cr", "16e", 0.625, 0.625, 0.625], ["O", "16e", 0.3867, 0.3867, 0.3867], ["O", "16e", 0.8639, 0.8639, 0.8639]], "relaxed_in": "r²SCAN+U (U = 2.3 eV on Co and 1 eV on Cr)", "starting_structure": "a calculated one from the Materials Project"}, "values": {"has_imaginary_modes": false, "highest_frequency_cm-1": 703, "optical_frequencies_at_gamma_cm-1": [182, 183, 184, 198, 198, 203, 206, 206, 206, 306, 314, 363, 365, 384, 431, 432, 432, 452, 453, 457, 459, 462, 464, 482, 483, 487, 489, 490, 510, 511, 511, 600, 601, 601, 603, 606, 608, 652, 687], "highest_longitudinal_frequency_at_gamma_cm-1": 689, "frequencies_at_zone_boundary_cm-1": {"L": [106, 108, 137, 141, 170, 190, 192, 194, 208, 255, 269, 275, 279, 281, 301, 344, 356, 417, 430, 441, 442, 457, 458, 462, 467, 469, 475, 476, 488, 491, 541, 545, 548, 563, 584, 585, 589, 593, 630, 639, 671, 703], "X": [129, 136, 152, 155, 178, 182, 186, 199, 261, 265, 269, 272, 277, 290, 291, 294, 355, 377, 437, 440, 454, 455, 460, 464, 464, 467, 482, 484, 488, 490, 553, 560, 568, 572, 572, 576, 590, 596, 640, 648, 654, 658]}, "dispersion_cm-1": {"(ζ, 0, 0)": {"ζ = 0": [0, 0, 0, 182, 184, 185, 198, 201, 203, 206, 206, 206, 306, 314, 364, 369, 384, 431, 432, 432, 453, 453, 457, 459, 462, 464, 482, 487, 488, 490, 510, 511, 511, 557, 601, 601, 603, 604, 608, 652, 682, 687], "ζ = 1/2*": [81, 84, 141, 169, 171, 177, 195, 200, 206, 225, 227, 233, 298, 314, 337, 351, 359, 421, 436, 437, 440, 453, 459, 460, 469, 470, 471, 480, 488, 492, 525, 528, 546, 561, 589, 594, 600, 606, 623, 642, 668, 686], "ζ = 1": [129, 136, 152, 155, 178, 182, 186, 199, 261, 265, 269, 272, 277, 290, 291, 294, 355, 377, 437, 440, 454, 455, 460, 464, 464, 467, 482, 484, 488, 490, 553, 560, 568, 572, 572, 576, 590, 596, 640, 648, 654, 658]}, "(ζ, ζ, 0)": {"ζ = 0": [0, 0, 0, 182, 184, 185, 198, 201, 203, 206, 206, 206, 306, 314, 363, 369, 384, 431, 432, 432, 453, 453, 457, 459, 462, 464, 483, 487, 488, 490, 510, 511, 511, 557, 600, 601, 602, 603, 608, 652, 684, 687], "ζ = 1/2*": [98, 116, 149, 165, 170, 184, 190, 211, 215, 222, 229, 276, 279, 309, 330, 340, 342, 405, 430, 442, 443, 455, 458, 464, 465, 471, 477, 477, 480, 494, 540, 547, 551, 569, 578, 585, 591, 594, 630, 644, 667, 689], "ζ = 1": [130, 131, 153, 153, 174, 183, 184, 199, 259, 264, 267, 267, 277, 278, 292, 292, 376, 399, 436, 438, 452, 458, 460, 464, 465, 466, 479, 480, 488, 489, 556, 557, 569, 570, 572, 573, 588, 593, 637, 652, 655, 660]}, "(ζ, ζ, ζ)": {"ζ = 0": [0, 0, 0, 182, 183, 185, 198, 200, 205, 206, 206, 206, 306, 314, 363, 368, 386, 431, 432, 432, 453, 453, 457, 459, 462, 464, 483, 485, 488, 489, 510, 511, 511, 557, 600, 601, 602, 603, 607, 652, 686, 687], "ζ = 1/4*": [64, 65, 133, 166, 169, 183, 194, 197, 199, 218, 230, 232, 302, 311, 348, 352, 367, 431, 433, 438, 439, 455, 457, 460, 467, 469, 476, 478, 483, 486, 526, 528, 530, 562, 591, 595, 599, 601, 620, 645, 676, 697], "ζ = 1/2": [106, 108, 137, 141, 170, 190, 192, 194, 208, 255, 269, 275, 279, 281, 301, 344, 356, 417, 430, 441, 442, 457, 458, 462, 467, 469, 475, 476, 488, 491, 541, 545, 548, 563, 584, 585, 589, 593, 630, 639, 671, 703]}}, "density_of_states": {"bin_width_cm-1": 40, "percent_of_modes": [0, 1, 2, 6, 9, 6, 5, 6, 5, 2, 5, 19, 6, 6, 12, 3, 5, 2]}, "mean_frequency_cm-1": 404, "mean_frequency_by_element_cm-1": {"Zn": 191, "Co": 216, "Cr": 325, "O": 494}, "debye_temperature_of_the_mean_frequency_K": 775, "widest_gap_cm-1": 15, "branch_groups": [{"branches": 30, "range_cm-1": [0, 494], "kinetic_energy_percent": {"O": 44, "Cr": 36}}, {"branches": 12, "range_cm-1": [509, 703], "kinetic_energy_percent": {"O": 89}}], "zero_point_energy_meV_per_atom": 75.2, "vibrational_free_energy_meV_per_atom": {"50 K": 75, "100 K": 74, "200 K": 69, "298 K": 56, "600 K": -15, "1000 K": -165}, "vibrational_entropy_J_per_K_mol_atoms": {"50 K": 0.5, "100 K": 2.6, "200 K": 8.8, "298 K": 15.1, "600 K": 29.7, "1000 K": 41.7}, "isochoric_heat_capacity_J_per_K_mol_atoms": {"50 K": 1.4, "100 K": 5.3, "200 K": 13.3, "298 K": 18.0, "600 K": 22.8, "1000 K": 24.1}, "isochoric_specific_heat_at_298_K_J_per_g_K": 0.548, "mean_on_site_force_constant_N_per_m": {"Zn": 169, "Co": 194, "Cr": 380, "O": 245}, "rms_displacement_along_one_axis_at_298_K_Å": {"Zn": 0.07, "Co": 0.067, "Cr": 0.056, "O": 0.066}, "rms_displacement_along_one_axis_at_0_K_Å": {"Zn": 0.039, "Co": 0.039, "Cr": 0.035, "O": 0.05}}, "ground_state": {"method": "r²SCAN+U", "program": "dft", "energy_above_hull_meV_per_atom": 1, "magnetic_order": "antiferromagnetic", "kind_of_order_is_decided_in_this_method": false}, "notes_on_the_results": {"notes": ["The zone's boundary is listed only where a wave doubles the cell. The softest mode there has 47% of its kinetic energy on Cr, 27% on O, 15% on Zn and 10% on Co, and moves the atoms mostly across the wavevector.", "The forces are those of its calculated antiferromagnetic order at 0 K.", "The remaining notes are on the crystal's structure and ground state.", "The magnetic order is undecided, since the lowest states are too close to rank with confidence.", "The gap depends on the order: in r²SCAN+U and on the same k-points, another state, with a net moment of 3.0 μB per formula unit, has a gap that is 0.35 eV narrower.", "In its magnetic order, a distortion strains the crystal by up to 0.5% and shifts atoms by up to 0.02 Å, which is averaged out in the structure that is given."]}, "run_times": {"this_property": ["r²SCAN+U single point, 210 runs (spin-polarised): from 16 s (28 atoms, 64 k-points) to 1.8 min (56 atoms, 32 k-points) on 16 vCPUs, summing to 2.6 h.", "PBEsol+U single point, 2 runs (28 atoms, 32 k-points, spin-polarised): 25 to 30 s each on 4 vCPUs (AMD EPYC).", "PBEsol+U single point (28 atoms, 192 k-points, spin-polarised): 28 s on 16 vCPUs (AMD EPYC).", "PBEsol+U search for the lowest filling of the orbitals (28 atoms, 15 k-points, spin-polarised, light settings): 92 s on 4 vCPUs (AMD EPYC).", "PBEsol+U relaxation (28 atoms, 32 k-points, spin-polarised, 5 steps): 23 s on 16 vCPUs (AMD EPYC).", "PBEsol+U single point with band energies, 3 runs (28 atoms, 192 k-points, spin-polarised): from 38 s (bands at 43 k-points) to 60 s (bands at 87 k-points) on 16 vCPUs (AMD EPYC), summing to 2.3 min.", "PBEsol+U DFPT permittivity and Born charges with their ground state (28 atoms, 64 k-points, further k-points of its own for the field's response, spin-polarised): 73 s on 16 vCPUs (AMD EPYC).", "phonopy, phonon spectrum and thermal properties from given force constants (14 atoms): 6 s on 4 vCPUs (AMD EPYC).", "phonopy, phonon density of states from given force constants (14 atoms): 3 s on 4 vCPUs (AMD EPYC).", "phonopy, phonon dispersion from given force constants (14 atoms): 2 s on 4 vCPUs (AMD EPYC).", "Together these used 42 vCPU-hours."]}}